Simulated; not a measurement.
{"formula": "Rb3Ti3O(PO4)3(P2O7)", "space_group": "Pca2_1", "property": "relaxed structure and ground state", "method": {"name": "PBE+D3", "program": "dft", "in_general": "The crystal is relaxed with density functional theory in a plane-wave PAW code, using PBE+D3, with spin. That is PBE, a GGA functional, with the D3(BJ) correction for dispersion forces. DFT starts from a learned potential's guess (PET-MAD or PET-OMat) where that lies near the starting structure, and from the starting structure too where the guess goes far. A few collinear magnetic orders are tried wherever a moment survives, and the relaxation keeps the starting symmetry unless such an order lowers it. All this is at 0 K, for perfectly ordered crystals, without zero-point energy, spin–orbit coupling or a Hubbard U."}, "values": {"volume_Å3_per_atom": 14.01, "density_g_per_cm3": 3.34, "formation_energy_eV_per_atom": -2.562, "band_gap_eV": 2.7, "least_direct_gap_eV": 2.74, "magnetic_order": "none"}, "structure": {"cell": {"a": 18.404, "b": 6.343, "c": 14.886}, "sites": [["Rb", "4a", 0.148, 0.1394, 0], ["Rb", "4a", 0.1542, 0.1345, 0.5536], ["Rb", "4a", 0.1754, 0.1591, 0.2785], ["Ti", "4a", 0.0442, 0.7436, 0.1514], ["Ti", "4a", 0.0522, 0.7439, 0.3884], ["Ti", "4a", 0.1477, 0.7528, 0.7812], ["P", "4a", 0.0035, 0.2467, 0.4188], ["P", "4a", 0.0111, 0.7542, 0.6226], ["P", "4a", 0.1026, 0.2554, 0.7771], ["P", "4a", 0.2224, 0.6413, 0.1288], ["P", "4a", 0.2275, 0.6439, 0.4376], ["O", "4a", 0.0157, 0.7543, 0.0186], ["O", "4a", 0.0296, 0.7548, 0.5222], ["O", "4a", 0.0357, 0.4401, 0.1473], ["O", "4a", 0.0386, 0.0556, 0.1464], ["O", "4a", 0.0506, 0.4405, 0.3945], ["O", "4a", 0.052, 0.0552, 0.3951], ["O", "4a", 0.0534, 0.2538, 0.8611], ["O", "4a", 0.06, 0.252, 0.6883], ["O", "4a", 0.066, 0.7589, 0.8606], ["O", "4a", 0.0705, 0.7494, 0.2681], ["O", "4a", 0.0832, 0.7621, 0.677], ["O", "4a", 0.1474, 0.7473, 0.1144], ["O", "4a", 0.1517, 0.4534, 0.7794], ["O", "4a", 0.1553, 0.065, 0.7806], ["O", "4a", 0.1566, 0.7561, 0.4099], ["O", "4a", 0.2091, 0.7603, 0.8909], ["O", "4a", 0.2216, 0.405, 0.1321], ["O", "4a", 0.2283, 0.4081, 0.4315], ["O", "4a", 0.2315, 0.7239, 0.542], ["O", "4a", 0.2376, 0.7566, 0.706]], "relaxed_in": "PBE+D3", "starting_structure": "a measured one from the Crystallography Open Database", "before_relaxation": {"space_group": "Pca2_1", "cell": {"a": 18.281, "b": 6.293, "c": 14.773}, "sites": [["Rb", "4a", 0.1493, 0.1345, 0], ["Rb", "4a", 0.1544, 0.1315, 0.5541], ["Rb", "4a", 0.1751, 0.1556, 0.2783], ["Ti", "4a", 0.0444, 0.7429, 0.1531], ["Ti", "4a", 0.051, 0.7427, 0.3904], ["Ti", "4a", 0.1474, 0.7527, 0.7808], ["P", "4a", 0.0018, 0.246, 0.4208], ["P", "4a", 0.0098, 0.7555, 0.6241], ["P", "4a", 0.1029, 0.2556, 0.7772], ["P", "4a", 0.2228, 0.645, 0.1281], ["P", "4a", 0.2265, 0.6449, 0.4366], ["O", "4a", 0.0163, 0.7577, 0.0199], ["O", "4a", 0.0284, 0.7577, 0.5237], ["O", "4a", 0.0357, 0.4382, 0.1477], ["O", "4a", 0.0393, 0.0532, 0.1478], ["O", "4a", 0.0494, 0.4421, 0.396], ["O", "4a", 0.0506, 0.0568, 0.396], ["O", "4a", 0.054, 0.2557, 0.8624], ["O", "4a", 0.0594, 0.2524, 0.6902], ["O", "4a", 0.0672, 0.7606, 0.862], ["O", "4a", 0.071, 0.748, 0.269], ["O", "4a", 0.0819, 0.7624, 0.6776], ["O", "4a", 0.1481, 0.7482, 0.1167], ["O", "4a", 0.1518, 0.4552, 0.78], ["O", "4a", 0.1548, 0.0643, 0.7798], ["O", "4a", 0.1546, 0.7575, 0.4126], ["O", "4a", 0.2128, 0.7625, 0.887], ["O", "4a", 0.2221, 0.4075, 0.1323], ["O", "4a", 0.2277, 0.4116, 0.4312], ["O", "4a", 0.2347, 0.7253, 0.5399], ["O", "4a", 0.2357, 0.7586, 0.7039]]}}, "measured": ["The calculation began from the structure of COD 2010096 (Duhlev, Acta Crystallographica Section C, 1994, doi:10.1107/S010827019400079X)."], "notes_on_the_results": {"notes": ["Relaxed Rb₃Ti₃O(PO₄)₃(P₂O₇): space group Pca2_1, 124 atoms in the primitive cell, 14.01 Å³ per atom, 3.34 g/cm³", "Neighbours: Rb1 has 12 O at 2.80 to 3.57 Å [1 more O at 3.84 Å]. Rb2 has 10 O at 2.75 to 3.41 Å [2 more O at 3.61 to 3.64 Å]. Rb3 has 9 O at 2.81 to 3.38 Å [4 more O at 3.61 to 3.70 Å]. Ti1, Ti2 and Ti3 have 6 O at 1.80 to 2.05 Å [TiO₆ octahedron, uneven bonds, angles 85 to 95°]. P1, P2, P3, P4 and P5 have 4 O at 1.50 to 1.64 Å. O1, O2, O4 and O15 have 1 P at 1.53 to 1.55 Å, 1 Ti at 1.95 to 2.05 Å (P–O–Ti 144 to 178°) and 2 Rb at 3.01 to 3.46 Å. O3, O9 and O13 have 1 P at 1.55 Å and 1 Ti at 1.90 to 1.93 Å (P–O–Ti 142 to 175°). O5, O11, O16 and O20 have 1 P at 1.55 to 1.56 Å, 1 Ti at 1.93 to 2.00 Å (P–O–Ti 142 to 158°) and 1 Rb at 3.11 to 3.38 Å. O6 has 1 P at 1.55 Å, 1 Ti at 1.98 Å (P–O–Ti 143°) and 2 Rb at 2.93 and 3.06 Å. O7, O8 and O12 have 1 P at 1.54 to 1.55 Å, 1 Ti at 1.98 to 1.99 Å (P–O–Ti 137 to 144°) and 1 Rb at 2.75 to 3.01 Å. O10 has 2 Ti at 1.80 and 1.82 Å (154° apart) and 1 Rb at 3.24 Å. O14 has 1 P at 1.55 Å, 1 Ti at 1.99 Å (P–O–Ti 137°) and 3 Rb (1 at 3.17, 1 at 3.30 and 1 at 3.41 Å). O17 and O18 have 1 P at 1.50 Å and 3 Rb at 2.81 to 3.09 Å. O19 has 2 P at 1.63 and 1.64 Å (133° apart) and 1 Rb at 2.97 Å. The shortest Rb–P distance is 3.50 Å, Ti–Ti 3.53 Å, Rb–Rb 3.73 Å and Rb–Ti 3.84 Å.", "Formation energy: −2.562 eV per atom, from bcc Rb (space group Im-3m), ω-Ti (space group P6/mmm; PBE+D3 puts this form 15 meV per atom lower than hcp Ti), black P (space group Cmce; measured enthalpies usually start from red P or else from white P, which lies higher) and O₂ molecules.", "Magnetism: no moments survive from a start with parallel spins.", "Band gap (PBE+D3): 2.70 eV, indirect, from Γ to a point near k = (0, 0.33, 0). The least direct gap is 2.74 eV, at Γ. Here k is in the reciprocal axes of the conventional cell."]}, "run_times": {"this_calculation": ["The learned potential PET-MAD, first guess at the structure, which DFT may not use (124 atoms): 45 s on 4 vCPUs (AMD EPYC).", "PBE+D3 single point, 2 runs (124 atoms): 84 s (30 k-points) and 1.8 min (6 k-points, spin-polarised) on 16 vCPUs (AMD EPYC).", "PBE+D3 relaxation (124 atoms, 6 k-points, 7 steps): 61 s on 16 vCPUs (AMD EPYC).", "PBE+D3 single point with band energies, 3 runs (124 atoms, 6 k-points): from 56 s (bands at 10 k-points) to 88 s (bands at 24 k-points) on 16 vCPUs (AMD EPYC), summing to 3.4 min.", "s-dftd3, D3 dispersion energies at several volumes (124 atoms): 2 s on 4 vCPUs (AMD EPYC).", "Together these used 2.1 vCPU-hours."]}}